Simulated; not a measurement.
{"formula": "SrFeF5", "space_group": "P2_1/c", "property": "orbital make-up of the electronic states", "method": {"name": "r²SCAN+U (U = 2.5 eV on Fe), with Löwdin's projections of the states", "program": "our DFT code", "known_error": "In our tests on eleven compounds of Cr to Ni, VASP's U, which acts on other orbitals than our DFT code's, gave the d states 1 to 9 points more of the valence edge, in one made the lowest empty state another band's, and moved the d states' centre up by up to 0.4 eV and the anion's p down by up to 0.6 in the five where those were compared, while another choice of orbitals often changes a share by 10 to 60% of itself."}, "notes": ["Our DFT code projects the states on free atoms' orbitals, made orthogonal by Löwdin's method, and our own script averages over energy, so counts and shares are approximate.", "A shell's centre is the mean energy of the middle 80% of its filled states, over all its element's atoms, and its marks are the means around their 10% and 90% points. Its count includes its share of the bonds, so a formally empty shell has one too.", "What a shell has below the lowest energy that is counted, as in the 2s bands of N, O and F, is left out, so its count can be short.", "Energies are from the valence-band top, and states are counted down to −12 eV. A shell may have gaps between its marks, so its centre is a mean and needn't be a level. Weight in a distant band can pull a mark far out, and the centre too.", "The U lowers the filled states of the shell that it acts on and raises the empty ones, so these figures depend on its size.", "The shares of the highest filled and the lowest empty state are means over any states that are degenerate with them. Those within 0.3 eV can differ, since a flatter band nearby can outweigh that state.", "The rest of the states lies in shells that aren't named, such as most elements' outer s, or in no orbital, as between the atoms. Most metals' empty p shells aren't projected on, so their neighbours' counts and shares take in part of that weight.", "The empty d shell of Sr is projected on for the shares, and not for the counts.", "The d shell of Sr is wide enough to take in part of the neighbours' states, so its weight in the filled states can be too high.", "The remaining notes are on the crystal's structure and ground state.", "In our tests on five chlorides and bromides, the gap in r²SCAN with a U was up to 1.5 eV too narrow. We have tested no fluoride, whose gap may be several eV too narrow.", "r²SCAN+U can choose the wrong magnetic order, or give one to a crystal that really has none."], "structure": {"cell": {"a": 7.048, "b": 7.271, "c": 14.697, "beta": 95.29}, "sites": [["Sr", "4e", 0.0003, 0.1526, 0.1381], ["Sr", "4e", 0.3095, 0.1555, 0.4134], ["Fe", "4e", 0.1893, 0.6829, 0.1247], ["Fe", "4e", 0.4933, 0.6186, 0.3384], ["F", "4e", 0.0036, 0.0117, 0.6081], ["F", "4e", 0.0288, 0.6912, 0.7062], ["F", "4e", 0.0412, 0.6755, 0.5338], ["F", "4e", 0.304, 0.0029, 0.9048], ["F", "4e", 0.3133, 0.1614, 0.2432], ["F", "4e", 0.3167, 0.197, 0.0685], ["F", "4e", 0.3167, 0.5526, 0.2291], ["F", "4e", 0.3428, 0.6687, 0.8499], ["F", "4e", 0.3493, 0.5782, 0.0405], ["F", "4e", 0.3927, 0.6348, 0.6464]], "relaxed_in": "r²SCAN+U (U = 2.5 eV on Fe)", "starting_structure": "a measured one from the Crystallography Open Database"}, "values": {"filled_shells": {"Fe 3d": {"electrons_per_atom": 5.5, "centre_eV": -4.9, "lower_mark_eV": -6.1, "upper_mark_eV": -1.0}, "F 2p": {"electrons_per_atom": 5.7, "centre_eV": -1.97, "lower_mark_eV": -3.8, "upper_mark_eV": -0.8}}, "shares_within_0.3_eV_of_the_valence_band_top_percent": {"F 2p": 73, "Fe 3d": 24, "Sr 4d": 1, "the rest": 2}, "shares_within_0.3_eV_of_the_conduction_band_bottom_percent": {"Fe 3d": 92, "F 2p": 8}, "shares_of_the_highest_filled_state_percent": {"F 2p": 73, "Fe 3d": 24, "the rest": 2}, "shares_of_the_lowest_empty_state_percent": {"Fe 3d": 92, "F 2p": 7, "the rest": 1}}, "ground_state": {"method": "r²SCAN+U", "program": "our DFT code", "energy_above_hull_meV_per_atom": 0, "magnetic_order": "antiferromagnetic"}, "run_times": {"this_property": ["Our DFT code, r²SCAN+U single point with density of states, 2 runs (56 atoms, 48 k-points, 256-point k-mesh for the density of states, spin-polarised): 18 to 20 min each on 16 vCPUs (AMD EPYC).", "Of these, the runs added for the analysis of the shells (methods run: r²SCAN+U) used 4.7 vCPU-hours.", "Of these, the runs added for the analysis of the band edges (methods run: r²SCAN+U) used 5.4 vCPU-hours.", "A calculation may also rest on runs that weren't added for it."]}}